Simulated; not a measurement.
{"formula": "Zr2Rh5Sb", "space_group": "Pbam", "property": "Mössbauer parameters", "of": {"nucleus": "121Sb"}, "method": {"name": "r²SCAN", "program": "dft", "known_error": "In our tests its isomer shifts missed 16 measured ones by 0.5 mm/s on average, and its quadrupole couplings missed 83 measured ones of various elements, three of them Sb's, by 10% in the median."}, "notes": ["The parameters are for atoms at rest. Velocities are for the γ ray of 37.13 keV. The coupling is eQVzz, for the ground level's tabulated quadrupole moment Q of −543 mb (Stone, IAEA, INDC(NDS)-0833, 2021).", "The isomer shift is against InSb, from the density at the nucleus by a straight line that is fitted to the measured shifts of 16 sites. In our tests that line put InSb itself at +0.47 mm/s, and not at zero. How well it ranks similar crystals hasn't been tested.", "Spin–orbit coupling is left out, which can move the gradients at and beside Sb. In our tests it moved some heavy elements' by next to nothing, and Bi's in Bi₂Se₃ by over half."], "caution": "The crystal's structure or ground state is in some doubt; see the notes after the results.", "values": {"sites": {"Sb": {"isomer_shift_mm_per_s": 3.19, "quadrupole_coupling_mm_per_s": -4.27, "Vzz_1e21_V_per_m2": 9.75, "asymmetry": 0.69, "Vzz_axis": "towards a neighbouring Rh"}}}, "structure": {"cell": {"a": 5.638, "b": 11.031, "c": 4.12}, "sites": [["Zr", "4g", 0.1765, 0.1441, 0], ["Rh", "2b", 0, 0, 0.5], ["Rh", "4g", 0.199, 0.3882, 0], ["Rh", "4h", 0.0637, 0.7467, 0.5], ["Sb", "2d", 0, 0.5, 0.5]], "relaxed_in": "r²SCAN", "starting_structure": "a guess, made by putting other elements into another crystal's structure, and relaxing or resizing it with learned potentials"}, "ground_state": {"method": "r²SCAN", "program": "dft", "energy_above_hull_meV_per_atom": 0, "magnetic_order": "none"}, "notes_on_the_results": {"notes": ["By Löwdin's projections, Sb's valence shell holds 1.44 s and 3.40 p electrons, of which the p orbital along the axis of Vzz holds 1.10 electrons, and the two across it 1.15 each on average. These counts move charge from anions to cations, so they compare only between sites with like neighbours, and to about 0.03 electron. In our tests an imbalance of under 0.2 electron followed the gradient poorly. In a few test crystals an s electron was worth about −19 mm/s of shift, and a p electron +1.", "The remaining notes are on the crystal's structure and ground state.", "The ground state's bands, in r²SCAN, touch or overlap only slightly, and that functional can close a real gap."]}, "run_times": {"this_property": ["r²SCAN single point with electric field gradients, 2 runs (16 atoms): 16 s (378 k-points) and 21 s (704 k-points) on 16 vCPUs (AMD EPYC).", "r²SCAN single point (16 atoms, 378 k-points): 24 s on 16 vCPUs (AMD EPYC).", "Together these used 16 vCPU-minutes."]}}